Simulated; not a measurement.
{"formula": "Ba3BiN", "space_group": "P6_3/mmc", "property": "phonon spectrum", "method": {"name": "harmonic phonons by finite displacements in r²SCAN+rVV10", "program": "The DFT code for the forces and phonopy 4.13 for the interpolation, with our own scripts for the force constants and sums", "known_error": "In our tests of r²SCAN on insulators without moments, the highest optical frequency at Γ, without any longitudinal shift, was typically 1.3% from the measured one (91 crystals) and the entropy at 298 K 1.2% (62), with nine in ten within about 6 and 4%, but one soft polar mode was 30% too low."}, "notes": ["The force constants are from frozen waves at 4 distinct wavevectors, on a superlattice that is at least 13 Å across.", "The LO–TO splitting is from Born charges and ε∞ found by perturbation theory with r²SCAN.", "The sums over the modes are given whether or not the crystal survives to each temperature, and leave out anharmonicity and thermal expansion.", "An instability between the calculated wavevectors could be missed, as could a weak one to a uniform strain.", "The Debye temperature is that of a Debye spectrum with the same mean frequency, and can lie far from the usual one, which rests on the sound waves.", "The dispersion's lines are in the reciprocal axes of the conventional cell, and run from Γ up to the wave that doubles the primitive cell. A point with * is interpolated, which is least sure for the lowest branches, and can make a real mode imaginary. At ζ = 0 the longitudinal modes have their shift for that direction.", "The vibrations are calculated without spin–orbit coupling, which can shift them with such heavy atoms.", "The remaining notes are on the crystal's structure and ground state.", "Without spin–orbit coupling, the gap in r²SCAN+rVV10 of a compound of Pb, Bi or Po can be far wider than the real one, as it is in PbTe and Bi₂Te₃.", "With spin–orbit coupling a gap in r²SCAN+rVV10 is usually too narrow, so it needn't be nearer the real one than the gap without."], "caution": "The crystal's structure or ground state is in some doubt; see the notes after the results.", "values": {"has_imaginary_modes": false, "highest_frequency_cm-1": 447, "optical_frequencies_at_gamma_cm-1": [35, 47, 49, 49, 50, 50, 50, 53, 60, 60, 74, 74, 84, 84, 97, 97, 103, 103, 125, 127, 153, 196, 216, 216, 329, 329, 447], "frequencies_at_zone_boundary_cm-1": {"M": [14, 35, 37, 45, 48, 48, 55, 56, 56, 60, 64, 68, 71, 74, 83, 85, 90, 90, 94, 96, 112, 118, 125, 148, 200, 216, 218, 323, 376, 440], "A": [31, 31, 31, 31, 46, 46, 47, 47, 62, 62, 62, 62, 62, 62, 62, 62, 92, 92, 106, 106, 106, 106, 141, 141, 287, 287, 287, 287, 391, 391], "L": [40, 40, 44, 44, 48, 48, 54, 54, 63, 63, 63, 63, 69, 69, 80, 80, 83, 83, 99, 99, 112, 112, 132, 132, 281, 281, 282, 282, 376, 376]}, "dispersion_cm-1": {"(ζ, 0, 0)": {"ζ = 0": [0, 0, 0, 35, 47, 49, 49, 50, 50, 50, 53, 60, 73, 73, 79, 84, 84, 97, 99, 103, 103, 125, 127, 153, 196, 216, 216, 329, 386, 447], "ζ = 1/4*": [11, 21, 37, 38, 44, 49, 50, 52, 54, 56, 56, 63, 74, 76, 79, 84, 87, 94, 98, 99, 105, 123, 126, 151, 198, 216, 217, 326, 381, 444], "ζ = 1/2": [14, 35, 37, 45, 48, 48, 55, 56, 56, 60, 64, 68, 71, 74, 83, 85, 90, 90, 94, 96, 112, 118, 125, 148, 200, 216, 218, 323, 376, 440]}, "(ζ, ζ, 0)": {"ζ = 0": [0, 0, 0, 35, 47, 49, 49, 50, 50, 50, 53, 60, 73, 73, 79, 84, 84, 97, 99, 103, 103, 125, 127, 153, 196, 216, 216, 329, 386, 447], "ζ = 1/3*": [14, 39, 46, 46, 49, 49, 53, 53, 62, 62, 62, 64, 71, 77, 77, 88, 88, 93, 93, 108, 109, 109, 125, 146, 200, 217, 217, 349, 349, 439], "ζ = 1/2": [14, 35, 37, 45, 48, 48, 55, 56, 56, 60, 64, 68, 71, 74, 83, 85, 90, 90, 94, 96, 112, 118, 125, 148, 200, 216, 218, 323, 376, 440]}, "(0, 0, ζ)": {"ζ = 0": [0, 0, 0, 35, 49, 49, 50, 50, 50, 53, 60, 60, 63, 73, 73, 84, 84, 97, 97, 103, 103, 125, 127, 153, 216, 216, 328, 329, 329, 447], "ζ = 1/4*": [14, 14, 36, 39, 45, 45, 50, 51, 53, 53, 60, 60, 67, 67, 71, 75, 75, 101, 101, 106, 106, 110, 137, 148, 242, 242, 319, 319, 348, 431], "ζ = 1/2": [31, 31, 31, 31, 46, 46, 47, 47, 62, 62, 62, 62, 62, 62, 62, 62, 92, 92, 106, 106, 106, 106, 141, 141, 287, 287, 287, 287, 391, 391]}}, "density_of_states": {"bin_width_cm-1": 25, "percent_of_modes": [2, 18, 29, 13, 11, 7, 0, 0, 3, 3, 2, 2, 3, 2, 2, 1, 1, 2]}, "mean_frequency_cm-1": 120, "mean_frequency_by_element_cm-1": {"Ba": 81, "Bi": 55, "N": 301}, "debye_temperature_of_the_mean_frequency_K": 230, "widest_gap_cm-1": 43, "branch_groups": [{"branches": 24, "range_cm-1": [0, 153], "kinetic_energy_percent": {"Ba": 74, "Bi": 25}}, {"branches": 6, "range_cm-1": [196, 447], "kinetic_energy_percent": {"N": 98}}], "zero_point_energy_meV_per_atom": 22.3, "vibrational_free_energy_meV_per_atom": {"50 K": 20, "100 K": 12, "200 K": -20, "298 K": -62, "600 K": -237, "1000 K": -527}, "vibrational_entropy_J_per_K_mol_atoms": {"50 K": 10.5, "100 K": 22.2, "200 K": 36.9, "298 K": 46.2, "600 K": 63.3, "1000 K": 75.9}, "isochoric_heat_capacity_J_per_K_mol_atoms": {"50 K": 14.0, "100 K": 19.4, "200 K": 22.8, "298 K": 23.9, "600 K": 24.7, "1000 K": 24.8}, "isochoric_specific_heat_at_298_K_J_per_g_K": 0.188, "mean_on_site_force_constant_N_per_m": {"Ba": 64, "Bi": 41, "N": 80}, "rms_displacement_along_one_axis_at_298_K_Å": {"Ba": 0.132, "Bi": 0.123, "N": 0.117}, "rms_displacement_along_one_axis_at_0_K_Å": {"Ba": 0.044, "Bi": 0.04, "N": 0.068}, "rms_displacement_by_axis_at_298_K_Å": {"Ba": {"c": 0.146, "perpendicular to c": 0.123}, "Bi": {"c": 0.137, "perpendicular to c": 0.116}, "N": {"c": 0.108, "perpendicular to c": 0.121}}}, "structure": {"cell": {"a": 7.616, "c": 6.668}, "sites": [["Ba", "6h", 0.8413, 0.6826, 0.25], ["Bi", "2c", "1/3", "2/3", 0.25], ["N", "2a", 0, 0, 0]], "relaxed_in": "r²SCAN+rVV10", "starting_structure": "a calculated one from the Materials Project"}, "ground_state": {"method": "r²SCAN+rVV10", "program": "dft", "energy_above_hull_meV_per_atom": 0, "magnetic_order": "none"}, "notes_on_the_results": {"notes": ["The optical frequencies at Γ are without the shift of the longitudinal modes, which takes none above the highest.", "The zone's boundary is listed only where a wave doubles the cell. The softest mode there has 96% of its kinetic energy on Ba, and moves the atoms mostly along c. Ba moves furthest.", "The remaining notes are on the crystal's structure and ground state.", "Learned potentials relaxed some other structures of this formula and put them higher, and DFT didn't calculate them, so one may still be lower."]}, "run_times": {"this_property": ["r²SCAN+rVV10 single point (10 atoms, 96 k-points): 27 s on 4 vCPUs (Intel Xeon).", "r²SCAN+rVV10 single point, 21 runs: from 14 s (10 atoms, 96 k-points) to 36 s (20 atoms, 48 k-points) on 16 vCPUs (AMD EPYC), summing to 8.5 min.", "r²SCAN DFPT permittivity and Born charges with their ground state (10 atoms, 80 k-points, 252-point k-mesh for the density and further k-points of its own for the field's response): 51 s on 16 vCPUs (AMD EPYC).", "phonopy, phonon spectrum and thermal properties from given force constants (10 atoms): 2 s on 4 vCPUs (AMD EPYC).", "phonopy, phonon density of states from given force constants (10 atoms): 2 s on 4 vCPUs (AMD EPYC).", "phonopy, phonon dispersion from given force constants (10 atoms): 2 s on 4 vCPUs (AMD EPYC).", "Together these used 2.5 vCPU-hours."]}}